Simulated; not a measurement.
{"material": "amorphous Si₇₈P₂₂ oxide", "nominal_atomic_percent": {"O": 67.85, "P": 7.07, "Si": 25.08}, "how_its_cells_were_made": "The learned potential PET-MAD-S 1.6 cooled 6 melts of about 100 atoms (starting temperature 4400 to 4500 K) at 96 to 99 K/ps, with its pressure corrected to DFT's, to 45% of their starting temperature, and then to 300 K in a few ps. VASP, in r²SCAN+rVV10 without spin, then relaxed each glass's atoms and volume at 0 K. Springs kept the hot anions from pairing. So fast a quench leaves more disorder than a real glass has, and the composition may really crystallise or unmix.", "cell": "Number 2 of 6. One cell's values scatter about the glass's.", "atoms_in_the_cell": {"O": 67, "P": 6, "Si": 26}, "structure": {"method": "A learned potential's quench, last relaxed in r²SCAN+rVV10 by our DFT code.", "cubic_cell_side_angstrom": 11.526, "positions_angstrom": {"O": [[6.18, 10.62, 4.94], [7.34, 9.48, 7.88], [5.01, 11.51, 0.17], [1.35, 4.51, 7.59], [0.24, 7.94, 8.57], [11.49, 10.51, 8.94], [2.88, 8.32, 3.77], [9.83, 0.9, 8.03], [7.31, 5.32, 11.27], [3.07, 7.77, 6.44], [4.87, 8.53, 8.17], [5.28, 8.19, 5.02], [9.88, 5.02, 11.33], [2.02, 1.72, 5.82], [2.14, 10.66, 1.37], [0.31, 11.5, 6.58], [4.7, 5.51, 4.07], [1.13, 9.12, 10.86], [9.24, 7.63, 7.63], [5.97, 10.29, 9.86], [8.36, 7.94, 0.93], [6.16, 3.15, 8.27], [6.05, 3.77, 5.5], [7.38, 7.71, 10.05], [4.02, 9.2, 11.11], [0.67, 4.64, 10.04], [2.59, 6.41, 2.29], [10.94, 3.17, 8.6], [7.91, 8.64, 5.52], [0.7, 6.99, 3.96], [2.73, 1.25, 11.45], [8.53, 10.41, 1.74], [10.16, 1.88, 2.48], [8.29, 3.37, 9.85], [6.28, 9.5, 0.69], [3.03, 5.66, 11.33], [9.91, 7.36, 10.2], [0.87, 1.31, 1.82], [2.38, 9.3, 8.52], [3.43, 1.37, 2.42], [3.58, 3.42, 4.98], [0.78, 5.02, 1.01], [4.57, 1.67, 9.64], [10.88, 2.37, 6.13], [3.64, 10.14, 5.45], [8.5, 3.07, 0.86], [4.95, 2.52, 0.62], [4.42, 1.09, 5.45], [7.36, 5.44, 8.63], [5.26, 3.2, 3.17], [9.55, 0.69, 0.15], [0.58, 3.25, 3.49], [9.09, 9.77, 10.78], [8.63, 3.26, 7.32], [1.19, 8.35, 1.89], [5.26, 11.02, 7.39], [3.74, 2.52, 7.36], [3.05, 3.89, 1.77], [11.05, 2.81, 0.15], [3.01, 6.74, 8.88], [11.07, 10.23, 1.03], [10.64, 5.58, 8.34], [9.71, 10.06, 6.94], [5.24, 6.3, 10.08], [3.9, 4.22, 9.31], [6.97, 8.78, 3.11], [0.17, 0.84, 4.13]], "P": [[5.09, 4.16, 4.47], [1.74, 7.46, 3.07], [3.46, 2.22, 5.89], [0.25, 4.5, 8.53], [5.21, 10.03, 11.21], [0.11, 1.96, 3.01]], "Si": [[4.9, 11.08, 5.81], [2.38, 5.23, 1.22], [4.33, 1.38, 11.18], [9.6, 10.66, 0.54], [2.32, 0.73, 1.41], [6.81, 6.19, 9.98], [6.6, 9.04, 4.65], [10.38, 7.15, 8.66], [1.03, 9.59, 0.87], [3.32, 8.07, 8.02], [10.01, 2.43, 7.49], [3.75, 5.73, 9.9], [3.7, 8.52, 5.15], [4.19, 2.79, 2.05], [10.69, 11.1, 7.66], [5.84, 9.81, 8.32], [8.47, 4.21, 11.24], [9.8, 2.09, 0.89], [8.7, 8.18, 10.87], [11.36, 4.38, 11.43], [0.46, 1.28, 5.67], [4.63, 2.96, 8.66], [7.53, 9.14, 1.67], [7.6, 3.83, 8.45], [8.55, 8.94, 6.97], [0.94, 9.24, 9.26]]}}, "density": {"method": "The volume that VASP's r²SCAN+rVV10 gave after the learned potential's quench.", "known_error": "It was 4% from the measured density (root mean square) in 45 oxide glasses and dense films.", "g_per_cm3": 2.16}, "thermal_conductivity": {"method": "Calculated by the harmonic theory of Allen and Feldman, in r²SCAN+rVV10 without spin, by our plane-wave PAW DFT code. That relaxed the cell's atoms again at its volume, to 0.003 eV/Å, and found its force constants by perturbation theory, at 500 eV and Γ. They were interpolated to 4×4×4 wavevectors, with the long-ranged forces of the Born charges. A mode's diffusivity sums its couplings to the others by the heat flux, and we gave that sum's delta function a Gaussian's standard deviation of 1.5 meV, which is four spacings of the lower half of the modes. The modes have Bose–Einstein statistics, and the structure is frozen at every temperature. Anharmonicity, the long free paths of sound waves, any electrons' heat and a film's interfaces are left out.", "known_error": "It usually reads low, and it failed its check on films. For about 55 bulk oxide glasses at room temperature, it gave a median 0.8 of the measured value, and 0.65 to 1.1 for eight in ten. About a quarter of those were measured as diffusivities, which we multiplied by our own heat capacities. For 19 oxide and nitride films the median was 0.8 too, but that range was 0.5 to 1.6, and it predicted the changes between one laboratory's films no better than assuming none. In–Zn and In–Ga–Zn oxides read 0.45 to 0.75, and no oxide of Hf or Zr could be checked. Other temperatures are nearly unchecked, and the cold values can be much lower still, as Si₃N₄'s was at 100 K.", "at_300_k_w_per_m_k": 0.801, "along_x_y_and_z_at_300_k_w_per_m_k": [0.797, 0.779, 0.827], "by_temperature_w_per_m_k": {"100 K": 0.41, "150 K": 0.559, "200 K": 0.664, "250 K": 0.742, "300 K": 0.801, "400 K": 0.884, "500 K": 0.936, "600 K": 0.97}}, "dielectric_response": {"method": "Perturbation theory in r²SCAN+rVV10 by our DFT code, on a shifted 2×2×2 mesh, with the ions' part from the harmonic modes at Γ. One soft mode can dominate that part in a cell.", "known_error": "These weren't themselves checked against measurements. In 356 oxide cells both constants were a median 2% above those of a method in VASP, whose static constant erred by about 25% against measured oxides. That one was 1.6 to 1.8 times too high for five of nine films with much La or Zr, and only 0.4 to 0.6 of the four highest measured constants, those of Nb₂O₅, SrTa₂O₆, LaLuO₃ and a bismuth borate.", "electronic_dielectric_constant": 2.1, "static_dielectric_constant": 3.76, "mean_born_charges_e": {"O": -1.55, "P": 3.39, "Si": 3.21}}, "run_times": ["r²SCAN+rVV10 relaxation, perturbation theory with a field and Allen–Feldman sums in our DFT code (99 atoms): 455 s on 16 vCPUs (AMD EPYC)."]}